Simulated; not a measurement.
{"formula": "Ni5Si3", "space_group": "Cmmm", "property": "orbital make-up of the electronic states", "method": {"name": "r²SCAN, with Löwdin's projections of the states", "program": "our DFT code", "known_error": "In our tests on 61 crystals, our DFT code and VASP agreed within 0.05 eV on a centre and 1 point on a share nine times in ten, but another choice of orbitals often changes a share by 10 to 60% of itself, and typically moves a centre by 0.1 eV, or by 0.3 for an early metal's d and 0.7 for a metal's p."}, "notes": ["Our DFT code projects the states on free atoms' orbitals, made orthogonal by Löwdin's method, and our own script averages over energy, so counts and shares are approximate.", "A shell's centre is the mean energy of the middle 80% of its filled states, over all its element's atoms, and its marks are the means around their 10% and 90% points. Its count includes its share of the bonds, so a formally empty shell has one too.", "Energies are from the Fermi level, and states are counted down to −12 eV, or −17 for Si 3p. A shell may have gaps between its marks, so its centre is a mean and needn't be a level. Weight in a distant band can pull a mark far out, and the centre too.", "Densities of states are of both spins, and are converged to about 5%, except beside narrow peaks and in dips. Those at the Fermi level are averaged over about 0.1 eV, so beside a steep edge they take in its tail.", "The rest of the states lies in shells that aren't named, such as most elements' outer s, or in no orbital, as between the atoms. Most metals' empty p shells aren't projected on, so their neighbours' counts and shares take in part of that weight."], "caution": "The crystal's structure or ground state is in some doubt; see the notes after the results.", "structure": {"cell": {"a": 6.326, "b": 7.34, "c": 3.676}, "sites": [["Ni", "2a", 0, 0, 0], ["Ni", "4e", 0.25, 0.25, 0], ["Ni", "4h", 0.2965, 0, 0.5], ["Si", "2b", 0.5, 0, 0], ["Si", "4j", 0, 0.2081, 0.5]], "relaxed_in": "r²SCAN", "starting_structure": "a calculated one from the Alexandria database"}, "values": {"filled_shells": {"Ni 3d": {"electrons_per_atom": 8.9, "centre_eV": -2.62, "lower_mark_eV": -4.8, "upper_mark_eV": -1.0}, "Si 3p": {"electrons_per_atom": 3.0, "centre_eV": -5.39, "lower_mark_eV": -9.3, "upper_mark_eV": -1.8}}, "states_at_the_fermi_level_per_eV_per_atom": 0.4, "mean_states_per_eV_per_atom_in_ranges_from_the_fermi_level": {"−1.5 to 0 eV": 0.78, "−0.3 to 0 eV": 0.49, "0 to 0.3 eV": 0.39, "0 to 1.5 eV": 0.31}, "shares_at_the_fermi_level_percent": {"Ni 3d": 68, "Si 3p": 23, "the rest": 10}, "states_at_the_fermi_level_per_eV_per_atom_of_its_element": {"Ni 3d": 0.43, "Si 3p": 0.24}}, "ground_state": {"method": "r²SCAN", "program": "our DFT code", "energy_above_hull_meV_per_atom": 57, "magnetic_order": "none"}, "notes_on_the_results": {"notes": ["Within 1.5 eV of the Fermi level the density of states, per eV and atom and averaged over about 0.1 eV, is highest (2.16) at the lower end of that range. Within 1.5 eV of the Fermi level it is lowest (0.22) at +1.40 eV.", "The remaining notes are on the crystal's structure and ground state.", "Another structure of this formula, one built by analogy with a form of Ni₅Ge₃, in space group C2/c, lies 29 meV per atom below the crystal."]}, "run_times": {"this_property": ["Our DFT code, r²SCAN single point with density of states (8 atoms, 640 k-points, 3,528-point k-mesh for the density of states): 25 s on 16 vCPUs (AMD EPYC)."]}}